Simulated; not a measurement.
{"formula": "CeCuGe2", "space_group": "Cmcm", "property": "magnetic moments under pressure", "method": {"name": "r²SCAN, from cells of slightly less and more volume with the shape and atoms relaxed, at 0 K", "program": "dft", "known_error": "In our tests of r²SCAN on three strongly magnetic metals, the net moment's fall with pressure was within 12% of the measured one in two of them, but three times too small in YFe₂, and in 29 crystals whose d ln m/d ln V was 1 or more, another meta-GGA found no magnetic order in half, and typically differed by a factor of two in the rest."}, "notes": ["The remaining notes are on the crystal's structure and ground state.", "r²SCAN leaves the 4f electron of trivalent Ce at the Fermi level, which can make an insulator a metal. A partly filled 4f shell has several states in r²SCAN, and a calculation can end in one that is up to 0.1 eV per atom above the lowest.", "r²SCAN can give a metal moments that are too large, or that the real one lacks, and can choose the wrong order."], "caution": "Some of these results are doubtful; see the notes after them.", "values": {"log_moment_slope_with_log_volume": 0.49, "hydrostatic_bulk_modulus_GPa": 86.0}, "structure": {"cell": {"a": 4.356, "b": 16.944, "c": 4.245}, "sites": [["Ce", "4c", 0, 0.1065, 0.25], ["Cu", "4c", 0, 0.3215, 0.25], ["Ge", "4c", 0, 0.4611, 0.25], ["Ge", "4c", 0, 0.7512, 0.25]], "relaxed_in": "r²SCAN", "starting_structure": "a calculated one from the Materials Project"}, "ground_state": {"method": "r²SCAN", "program": "dft", "energy_above_hull_meV_per_atom": 0, "magnetic_order": "ferromagnetic", "kind_of_order_is_decided_in_this_method": false}, "notes_on_the_results": {"notes": ["With 2% less and more volume (steps of 0.02 in ln V), and the shape and atoms relaxed, in the same magnetic order, the pressure changes by +1.79 and −1.64 GPa, which is a bulk modulus of 86.0 GPa. Each 1% of volume changes a by 0.46%, b by 0.23% and c by 0.30%.", "The integral of the spin density's size, which is 0.27 μB per atom, changes by −0.99% when squeezed and by +0.96% when stretched, so d ln m/d ln V is 0.49. The net moment changes by −0.009 and +0.010 μB per formula unit.", "A small strain leads to a lower energy, so the structure may be unstable, and these results are for it with its symmetry kept.", "The remaining notes are on the crystal's structure and ground state.", "The magnetic order is undecided, since the lowest states are too close to rank with confidence.", "The magnetic order is in doubt, since the runs that ranked the orders may have filled the orbitals differently."]}, "run_times": {"this_property": ["r²SCAN relaxation in a fixed cell, 8 runs (8 atoms, 540 k-points, spin-polarised): from 1.7 min (3 steps) to 4.3 min (5 steps) on 16 vCPUs (AMD EPYC), summing to 21 min."]}}